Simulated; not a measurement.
{"formula": "TaWPd6", "space_group": "Pmm2", "property": "orbital make-up of the electronic states", "method": {"name": "r²SCAN, with Löwdin's projections of the states", "program": "our DFT code", "known_error": "In our tests on 61 crystals, our DFT code and VASP agreed within 0.05 eV on a centre and 1 point on a share nine times in ten, but another choice of orbitals often changes a share by 10 to 60% of itself, and typically moves a centre by 0.1 eV, or by 0.3 for an early metal's d and 0.7 for a metal's p."}, "notes": ["Our DFT code projects the states on free atoms' orbitals, made orthogonal by Löwdin's method, and our own script averages over energy, so counts and shares are approximate.", "A shell's centre is the mean energy of the middle 80% of its filled states, over all its element's atoms, and its marks are the means around their 10% and 90% points. Its count includes its share of the bonds, so a formally empty shell has one too.", "Energies are from the Fermi level, and states are counted down to −12 eV, or −17 for Ta 5d and W 5d. A shell may have gaps between its marks, so its centre is a mean and needn't be a level. Weight in a distant band can pull a mark far out, and the centre too.", "Densities of states are of both spins, and are converged to about 5%, except beside narrow peaks and in dips. Those at the Fermi level are averaged over about 0.1 eV, so beside a steep edge they take in its tail.", "The rest of the states lies in shells that aren't named, such as most elements' outer s, or in no orbital, as between the atoms. Most metals' empty p shells aren't projected on, so their neighbours' counts and shares take in part of that weight.", "These states are calculated without spin–orbit coupling, which would split Ta 5d and W 5d."], "values": {"filled_shells": {"Ta 5d": {"electrons_per_atom": 3.7, "centre_eV": -3.26, "lower_mark_eV": -5.8, "upper_mark_eV": -0.6}, "W 5d": {"electrons_per_atom": 4.8, "centre_eV": -3.0, "lower_mark_eV": -5.7, "upper_mark_eV": -0.4}, "Pd 4d": {"electrons_per_atom": 9.2, "centre_eV": -3.66, "lower_mark_eV": -5.7, "upper_mark_eV": -1.6}}, "states_at_the_fermi_level_per_eV_per_atom": 0.54, "mean_states_per_eV_per_atom_in_ranges_from_the_fermi_level": {"−1.5 to 0 eV": 0.72, "−0.3 to 0 eV": 0.56, "0 to 0.3 eV": 0.49, "0 to 1.5 eV": 0.65}, "shares_at_the_fermi_level_percent": {"Pd 4d": 34, "W 5d": 33, "Ta 5d": 14, "the rest": 19}, "states_at_the_fermi_level_per_eV_per_atom_of_its_element": {"Ta 5d": 0.59, "W 5d": 1.43, "Pd 4d": 0.25}}, "structure": {"cell": {"a": 4.56, "b": 5.446, "c": 4.833}, "sites": [["Ta", "1a", 0, 0, 0], ["W", "1d", 0.5, 0.5, 0.3148], ["Pd", "1b", 0, 0.5, 0.0087], ["Pd", "1c", 0.5, 0, 0.3145], ["Pd", "2g", 0, 0.2524, 0.495], ["Pd", "2h", 0.5, 0.2525, 0.8203]], "relaxed_in": "r²SCAN", "starting_structure": "a calculated one from the Open Quantum Materials Database"}, "ground_state": {"method": "r²SCAN", "program": "our DFT code", "energy_above_hull_meV_per_atom": 75, "magnetic_order": "none"}, "notes_on_the_results": {"notes": ["Within 1.5 eV of the Fermi level the density of states, per eV and atom and averaged over about 0.1 eV, is highest (1.33) at −1.35 eV. Within 1.5 eV of the Fermi level it is lowest (0.42) at −0.80 eV."]}, "run_times": {"this_property": ["Our DFT code, r²SCAN single point with density of states (8 atoms, 448 k-points, 2,520-point k-mesh for the density of states): 48 s on 16 vCPUs (AMD EPYC)."]}}